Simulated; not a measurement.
{"step": "Ta(CH3)3Cl2* + H* → Ta(CH3)3Cl* + HCl*", "face": "TaSi₂(10-12)", "about": "Part of a network of reactions for the thermal atomic layer deposition of TaSi2 on itself. The slab was cut from the crystal at rev-vdW-DF2's lattice (a = 4.800, c = 6.586 Å), and is 7.6 Å thick, with its lowest 52% of atoms held and Si outermost. In rev-vdW-DF2 it had the lowest surface energy of 24 endings of 6 low-index faces that aren't polar, each in its smallest cell, at chemical potentials midway between those of the film's equilibria with its two neighbouring solids. In rev-vdW-DF2's tests of this slab with Cl, CO and an adatom, a finer k-mesh than the energies' moved an energy of adsorption by up to 0.009 eV (0.6%), a wider cell (where the site was the same) by 0.01 eV (0.7%), and more held layers by 0.06 eV (3.8%), where the percentages are of those energies' mean size.", "method": "Plane-wave PAW DFT in our DFT code. rev-vdW-DF2 made the structures and vibrations, from starts that learned potentials proposed, and r²SCAN+rVV10, optB88-vdW and RPBE are single points on those structures. optB88-vdW is close kin to rev-vdW-DF2, so their agreement shows little, and RPBE has no dispersion, so it binds large fragments too weakly. A star marks what is adsorbed. Each fragment is alone in its cell on a clean face, where a film that grows is crowded and rough. Energies are electronic, with no zero-point energy unless they say so. The slab is Ta27Si60, with its lowest 45 atoms held, in a cell of 1.53 nm² by 25 Å, with a dipole correction. Its k-mesh is 2×2 shifted for structures and 3×3 shifted for energies, which are extrapolated from a Gaussian smearing of 0.2 eV. Each energy had a search for lower electronic states. rev-vdW-DF2's also tested for a magnet, and the other methods have spin only where it found one. Wavenumbers are with the slab held still, so by the reduced mass the stretch of a bond to one of its atoms is too low, by up to about half where that atom is much the lighter. Reactants and products are each at their lowest found, and apart, from runs that aren't among those timed here. For a metal complex that any cycle doses, a whole silane, H2, O2, O3 and N2O, that is only among the forms in which it lands from the gas. Atoms count as bonded within 1.22 times the sum of their covalent radii plus 0.1 Å, and hollows of different stacking aren't told apart.", "search": "The learned potential PET-MAD began 18 scans and 40 guesses with the bonds half made, and refined the lowest, which it also tried at 24 other places. Another learned potential climbed from 32 copies of the lowest tops. DFT tried 2 of the lowest paths, and a lower one may exist. Moves between sites and conformers are taken to be faster than the step. One calculator jumped between all these structures, which is the likely cause of any warning on its trajectory's energy.", "known_errors": ["Against 15 barriers of small molecules on Ru, Rh, Ir and NiAl, derived from measurements (three are those of functionals that match molecular beams, one of them RPBE), the mean absolute error was 0.41 eV (46% of the mean size) in rev-vdW-DF2, 0.50 (55%) in r²SCAN+rVV10, 0.35 (39%) in optB88-vdW and 0.16 (18%) in RPBE. On average rev-vdW-DF2 put the 7 from the gas 0.56 eV (77%) too low, the 5 splittings on the surface 0.29 eV (31%) too low and the 3 recombinations 0.28 eV (22%) too high. In rev-vdW-DF2, 29 differences between them of over 0.2 eV (0.87 on average) were 58% off, and 86% had the right sign. So rev-vdW-DF2 missed our pass mark (0.2 eV and 25%, with differences under 50% off and 85% right in sign). RPBE met it. Trends between faces are barely tested. No measured case had a halogen, a precursor or a large ligand, or was on Mo or a silicide.", "In all 26 whole reactions that were checked against tabulated enthalpies (of metal halides, carbonyls and RuO₄), all four methods put the way from the gaseous precursor to the film too far uphill, by a mean 1.6 to 1.9 eV a molecule (47% to 57% of the mean size). Their spread doesn't show this error, and how it's shared among the steps is unknown.", "A random 162 steps were searched again on PET-MAD alone, about three times as hard and from another seed. In rev-vdW-DF2 its top was over 0.1 eV lower (about 14% of a typical barrier) in 24, and that much higher in 11. Only 10 of the lower ones were converged saddles that lead to the products, and those were at most 0.5 eV lower.", "As a test of the program alone, VASP made r²SCAN+rVV10 single points on the same structures for 1099 steps of smaller fragments without spin. Its barriers differed from our DFT code's by a mean 0.004 eV (0.6% of their mean size), and by at most 0.03."], "outcome": "The top is a saddle that was converged on DFT's forces, with a negative curvature along its mode. DFT relaxations from its two sides gave the structures before and after it. Those could stop at 0.05 eV/Å, so either may be a shelf and no true minimum.", "top_above_the_reactants_eV": {"rev-vdW-DF2": 1.37, "r²SCAN+rVV10": 1.47, "optB88-vdW": 1.35, "RPBE": 1.15, "range": "0.32 eV, 24% of their mean size (0.12 eV without RPBE)"}, "reaction_energy_eV": {"rev-vdW-DF2": 1.33, "r²SCAN+rVV10": 1.45, "optB88-vdW": 1.3, "RPBE": 0.54, "range": "0.91 eV, 79% of their mean size (0.15 eV without RPBE)", "signs": "agree"}, "rates": {"about": "By transition-state theory, at kT/h over the highest in free energy of the top and the two sides, with no tunnelling, diffusion or count of equivalent paths. Where two fragments meet, a constant is per site, and is to be multiplied by both coverages. The adsorbate's atoms vibrate harmonically on a rigid slab, with imaginary modes and those under 50 cm⁻¹ raised to that, which understates the entropy of what is loosely bound.", "°C": [200, 300, 400], "forward": {"rev-vdW-DF2_zero_point_change_to_the_top_eV": -0.07, "rev-vdW-DF2_prefactor_over_the_top_at_300_°C_per_s": "1.6e+13", "log10_rate_constant_per_s": {"rev-vdW-DF2": [-0.7, 1.8, 3.5], "r²SCAN+rVV10": [-1.8, 0.9, 2.8], "optB88-vdW": [-0.5, 1.9, 3.7], "RPBE": [1.6, 3.7, 5.2], "range": [3.4, 2.8, 2.4], "range_without_RPBE": [1.3, 1.0, 0.9]}}, "backward": {"rev-vdW-DF2_zero_point_change_to_the_top_eV": 0.02, "rev-vdW-DF2_prefactor_over_the_top_at_300_°C_per_s": "5.9e+09", "log10_rate_constant_per_s": {"rev-vdW-DF2": [9.2, 9.2, 9.2], "r²SCAN+rVV10": [9.4, 9.4, 9.3], "optB88-vdW": [9.2, 9.2, 9.2], "RPBE": [3.2, 4.3, 5.0], "range": [6.2, 5.1, 4.3], "range_without_RPBE": [0.2, 0.2, 0.1]}}}, "in_rev-vdW-DF2": {"apart": {"Ta(CH3)3Cl2*": "Ta to 3 Si and 3 Ta; C to 1 Si; C to 1 Ta; H to 1 Ta; Cl to 1 Ta (×2)", "H*": "H to 1 Si and 1 Ta", "Ta(CH3)3Cl*": "Ta to 5 Si and 2 Ta; C to 1 Ta; H to 1 Ta; Cl to 1 Si", "HCl*": "no bond to the slab"}, "along_the_path": {"before": {"eV_against_the_top_on_the_structures_mesh": -1.33, "parting_Ta1–Cl14_Å": 2.54, "forming_Cl14–H16_Å": 2.57, "bonded": "Ta to 3 Si and 3 Ta; C to 1 Si; C to 1 Ta; H to 1 Ta; Cl to 1 Ta (×2); H to 1 Si"}, "top": {"eV_against_the_top_on_the_structures_mesh": 0.0, "parting_Ta1–Cl14_Å": 2.95, "forming_Cl14–H16_Å": 1.46, "bonded": "Ta to 3 Si and 3 Ta; C to 1 Si; C to 1 Ta; H to 1 Ta; Cl to 1 Ta"}, "after": {"eV_against_the_top_on_the_structures_mesh": -0.03, "parting_Ta1–Cl14_Å": 4.17, "forming_Cl14–H16_Å": 1.33, "bonded": "Ta to 3 Si and 3 Ta; C to 1 Si; C to 1 Ta; H to 1 Ta; Cl to 1 Ta"}}, "at_the_top": {"bonds_to_the_slab_Å": {"Ta1–Si(s)": [2.49, 2.52, 3.25], "Ta1–Ta(s)": [3.3, 3.43, 3.54], "C2–Si(s)": [1.96], "C10–Ta(s)": [2.69], "H11–Ta(s)": [2.08], "Cl15–Ta(s)": [2.57]}, "own_bonds_Å": {"Ta1–C2": 2.61, "Ta1–H5": 2.22, "Ta1–C6": 2.23, "Ta1–C10": 2.26, "C10–H11": 1.15, "Ta1–Cl14": 2.95, "Ta1–Cl15": 2.47, "Cl14–H16": 1.46}, "bader_charge_e": -0.74, "bader_charges_e": {"Ta1": 1.6, "C2": -0.69, "C6": -0.38, "C10": -0.45, "Cl14": -0.43, "Cl15": -0.6}, "work_function_eV": {"clean": 4.94, "with_it": 4.8}, "d_band_centre_of_the_bonded_atoms_when_clean_eV": 0.61, "largest_move_of_a_slab_atom_Å": 0.35, "wavenumbers_cm-1": "105i 69 74 103 105 124 138 179 183 188 233 244 251 268 280 319 387 419 452 463 478 567 616 624 650 705 719 735 777 874 1185 1244 1266 1295 1353 1394 1397 1404 1428 2406 2813 2910 2933 2956 2983 3001 3009 3038", "structure_Å": "Ta1 0.00 0.00 1.31; C2 -2.00 1.66 1.55; H3 -1.89 2.73 1.74; H4 -3.05 1.35 1.57; H5 -1.53 1.16 2.43; C6 -0.13 -0.19 3.53; H7 0.18 -1.23 3.72; H8 0.57 0.47 4.06; H9 -1.13 -0.07 3.99; C10 -1.87 -1.25 1.57; H11 -2.45 -1.92 0.83; H12 -2.67 -0.71 2.08; H13 -1.53 -2.07 2.22; Cl14 0.93 2.60 2.35; Cl15 2.36 -0.43 1.88; H16 1.28 3.32 1.13; Si(s) 0.32 -0.24 -1.91; Ta(s) -2.02 -1.33 -1.12; Ta(s) 1.15 2.24 -1.17; Ta(s) 2.56 -0.62 -0.68; Si(s) -1.32 1.45 -0.27; Si(s) 0.29 -2.08 -0.02"}}, "run_times": ["a search for a fragment's poses with the learned potential PET-MAD (102 atoms): 1,146 s on 16 vCPUs (AMD EPYC).", "a search for a step's saddles with the learned potential PET-MAD (103 atoms): 2,069 s on 16 vCPUs (Intel Xeon).", "rev-vdW-DF2 search for a saddle and its ends in our DFT code, with the learned potential PET-MAD choosing the steps (103 atoms): 1,446 s on 16 vCPUs (Intel Xeon).", "rev-vdW-DF2 relaxation of a slab in our DFT code (87 atoms): 36 s on 16 vCPUs (AMD EPYC).", "rev-vdW-DF2 single point on a slab in our DFT code, with a search for lower electronic states, 3 runs (87 to 103 atoms): 24 to 467 s each on 16 vCPUs (AMD EPYC).", "r²SCAN+rVV10 single point on a slab in our DFT code, with a search for lower electronic states, 2 runs (87 to 103 atoms): 135 to 478 s each on 16 vCPUs (AMD EPYC, Intel Xeon).", "optB88-vdW single point on a slab in our DFT code, with a search for lower electronic states, 2 runs (87 to 103 atoms): 43 to 159 s each on 16 vCPUs (AMD EPYC, Intel Xeon).", "RPBE single point on a slab in our DFT code, with a search for lower electronic states, 2 runs (87 to 103 atoms): 48 to 65 s each on 16 vCPUs (AMD EPYC).", "searches for saddles and their ends with a learned potential, and not DFT (103 atoms): 36 s on one shared H100.", "rev-vdW-DF2 force constants of an adsorbate by finite differences in our DFT code, 3 runs (103 atoms): 596 to 1,641 s each on 16 vCPUs (AMD EPYC, Intel Xeon)."]}